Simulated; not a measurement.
{"formula": "CsAgTc2O8", "space_group": "C2/m", "property": "spin–orbit splittings at the band edges", "method": {"name": "r²SCAN with spin–orbit coupling", "program": "dft", "known_error": "In our tests on 11 semiconductors with no atom heavier than tellurium, r²SCAN's split-off energies were typically 5% under the measured ones (in Carrier and Wei, arXiv:cond-mat/0403409), while its gaps are usually too narrow, and its spin splittings have had only one test against measurement (Sakano et al., arXiv:1205.3005)."}, "notes": ["The bands, and so the gap, were made self-consistent with spin–orbit coupling, with no atom moved.", "The crystal has an inversion, which with time reversal keeps every level twofold, so no band's spins are split.", "Coordinates of k are in the reciprocal axes of the conventional cell.", "The remaining notes are on the crystal's structure and ground state.", "r²SCAN puts Cu's and Ag's filled d levels too high, so such a compound's gap is typically 0.8 to 1.5 eV too narrow, and can close."], "caution": "The crystal's structure or ground state is in some doubt; see the notes after the results.", "structure": {"cell": {"a": 10.344, "b": 5.874, "c": 7.824, "beta": 116.43}, "sites": [["Cs", "2a", 0, 0, 0], ["Ag", "2d", 0, 0.5, 0.5], ["Tc", "4i", 0.2211, 0, 0.6697], ["O", "4i", 0.1578, 0, 0.4272], ["O", "4i", 0.406, 0, 0.7739], ["O", "8j", 0.1583, 0.2392, 0.7367]], "relaxed_in": "r²SCAN", "starting_structure": "a calculated one from the Alexandria database"}, "values": {"r²SCAN_gap_without_the_coupling_eV": 2.25, "r²SCAN_gap_with_the_coupling_eV": 2.21, "valence_top_at": "zone-boundary point k = (0.5, 0.5, 0)", "conduction_bottom_at": "zone-boundary point k = (0.5, 0.5, −0.5)", "valence_spin_splitting_meV": 0, "valence_spin_splitting_coefficient_α_eV_Å": 0, "conduction_spin_splitting_meV": 0, "conduction_spin_splitting_coefficient_α_eV_Å": 0}, "ground_state": {"method": "r²SCAN", "program": "dft", "energy_above_hull_meV_per_atom": 23, "magnetic_order": "none"}, "notes_on_the_results": {"notes": ["Without the coupling, neither edge is a threefold level that lies clear of the other bands, so no split-off energy is given.", "The remaining notes are on the crystal's structure and ground state.", "The crystal's relaxation moved far from the starting structure."]}, "run_times": {"this_property": ["r²SCAN+SOC single point with band energies (12 atoms, 48 k-points, with a search for the band edges over many further k-points): 17 s on 16 vCPUs (Intel Xeon)."]}}